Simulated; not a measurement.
{"formula": "Cs4RuO5", "space_group": "C2", "property": "magnetic ordering temperature, exchange couplings and magnons", "method": {"name": "r²SCAN linear response, with a classical Monte Carlo", "program": "The DFT code and UppASD 6.0.2", "known_error": "On insulators it came within a fifth of the measured ordering temperature for 10 of 16 in our first test, but within a quarter for only 3 of 11 in a second, where it gave 0.5 to 5 times the measured one."}, "notes": ["These values belong to the calculated collinear order, which may well not be the real one, and another order would have others.", "The spins are turned slightly, with all the electrons free to relax, and the energy is mapped on E = −Σ J e·e over pairs of unit vectors, so a positive J favours parallel spins.", "The response is on a k-mesh of 50 points, with 212 empty bands and a smearing of 0.05 eV.", "The model leaves out anisotropy, which can hold a collinear order against a small gain.", "The Curie–Weiss temperature is much rougher than an ordering temperature, and can have the wrong sign where couplings compete.", "A coupling's neighbours are the number of such pairs that an atom of its first site has, on average.", "With the same couplings, quantum spins S would have mean-field and Curie–Weiss temperatures (S + 1)/S times as large as these classical ones.", "An element's sites are numbered as they come in the structure.", "The remaining notes are on the crystal's structure and ground state.", "r²SCAN can choose the wrong magnetic order, or give one to a crystal that really has none."], "caution": "Some of these results are doubtful; see the notes after them.", "structure": {"cell": {"a": 11.812, "b": 6.277, "c": 8.133, "beta": 128.84}, "sites": [["Cs", "4c", 0.1167, 0, 0.8317], ["Cs", "4c", 0.194, 0.5409, 0.5924], ["Ru", "2a", 0, 0.5037, 0], ["O", "2a", 0, 0.2175, 0], ["O", "4c", 0.0701, 0.5021, 0.836], ["O", "4c", 0.1624, 0.6445, 0.212]], "relaxed_in": "r²SCAN", "starting_structure": "a calculated one from the Alexandria database"}, "values": {"neel_temperature_K": null, "mean_field_temperature_K": null, "curie_weiss_temperature_K": -11, "model_keeps_the_order": false, "magnon_bandwidth_meV": null, "mean_spins_with_what_they_induce_μB": {"Ru": 1.98}, "chief_couplings": [{"pair": "Ru–Ru", "distance_Å": 6.28, "neighbours": 2, "spins": "parallel", "J_meV": -1.13}, {"pair": "Ru–Ru", "distance_Å": 6.69, "neighbours": 4, "spins": "opposed", "J_meV": -0.12}, {"pair": "Ru–Ru", "distance_Å": 7.11, "neighbours": 4, "spins": "parallel", "J_meV": 0.05}, {"pair": "Ru–Ru", "distance_Å": 8.13, "neighbours": 2, "spins": "opposed", "J_meV": -0.11}]}, "ground_state": {"method": "r²SCAN", "program": "dft", "energy_above_hull_meV_per_atom": 0, "magnetic_order": "antiferromagnetic"}, "notes_on_the_results": {"notes": ["In this calculation it is an insulator. The moment on O2 (0.21 μB) counts as induced, and not as a spin.", "All of one atom's couplings add up to: Ru −1.41 meV. In such a sum each counts as positive where it favours this order. The model fades them out between 7 and 14 Å, and each sum is of the faded ones, though the chief couplings are given whole. In the model, parallel spins lie 0.65 meV per spin above this order, with the structure held.", "Cooled in UppASD, the model ends in a spiral or canted state, 1.9 meV per spin below this order. In that state the Ru–Ru pairs at 6.28 Å that are parallel in this order have a mean cosine of −1.00, and the Ru–Ru pairs at 6.69 Å that are opposed in this order have a mean cosine of 0.00.", "In a classical Monte Carlo (UppASD) the cooled state orders at 2.7 K, against 9.6 K in mean field. Since that state isn't the collinear order that was calculated, neither of its temperatures is given as a value. Couplings from small turns may not hold so far from the calculated order, so they suggest only that turning some spins would lower it. In one direction the order has next to no stiffness, so the Monte Carlo's figure depends much on the shape of the sample that was simulated, and isn't given as a value.", "In our tests this response put near neighbours' couplings up to about 4 meV too far in favour of the order that it started from. With couplings as weak as these, that can decide whether the order is stable, and raise its temperature and its magnons' energies and speeds.", "The remaining notes are on the crystal's structure and ground state.", "The crystal's relaxation began in space group I4 with 10 atoms in the primitive cell, and didn't keep that symmetry.", "Learned potentials relaxed some other structures of this formula and put them higher, and DFT didn't calculate them, so one may still be lower.", "Without a U, the gap in r²SCAN of a compound with moments on an open d shell can be several times too narrow.", "The ground state leaves out spin–orbit coupling, which is strong on Ru, and can change or remove the moments, and with them the order and any gap."]}, "run_times": {"this_property": ["r²SCAN single point (20 atoms, 36 k-points, spin-polarised, light settings): 5 s on 16 vCPUs (AMD EPYC).", "r²SCAN single point with exchange couplings (20 atoms, 50 k-points, spin-polarised): 2.3 min on 16 vCPUs (AMD EPYC).", "UppASD, classical Heisenberg Monte Carlo temperature scan with the model's ground state (2 spins and 48 couplings per cell, supercells of some thousands of spins): 51 s on 16 vCPUs (AMD EPYC).", "Together these used 52 vCPU-minutes."]}}